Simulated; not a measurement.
{"material": "amorphous Si₅₂Y₂₉K₁₃Ca₆ oxide", "family": "silicate glasses and oxynitrides", "design": {"base": "Si", "second": "K", "second_percent": 13, "third": "Ca", "third_percent": 6, "fourth": "Y", "fourth_percent": 29, "nitrogen": 0}, "nominal_atomic_percent": {"Ca": 2.31, "K": 5.0, "O": 61.54, "Si": 20.0, "Y": 11.15}, "method": "One cell of this glass, which learned potentials quenched from the melt and DFT then relaxed. One cell's values scatter about the glass's. Springs kept the hot anions from pairing. So fast a quench leaves more disorder than a real glass has, and the composition may really crystallise or unmix. VASP then calculated the cells in r²SCAN+rVV10 at one k-point, without spin. A learned potential proposes how the ions follow a strain or a field, and directions in which it slides are pinned. That can leave one cell's modulus a fifth too high. The moduli are Voigt's averages, an upper bound. Neighbours are counted within 1.32 times the cation's usual distance to its three nearest anions, and their means are over the cations. The mean bond length averages each kind of bond's median. The formation energy is from the elements' crystals and molecules, with no correction. The electrons' responses are plain r²SCAN's. The spectrum is of independent electrons on a finer mesh, with the empty bands raised by HSE06's shift. Tauc's line is fitted where α is 30,000 to 200,000 per cm, and no gap is given where it ends well below the cells' lowest transitions. The index is at 633 nm, from ε∞ in a finite field, with that spectrum's dispersion.", "check_against_measurements": {"summary": "Against measurements on dense films and bulk glasses of oxides and oxynitrides, this method's mean error, and its root-mean-square error in a change, were: density 1% low and 5% (45 cases); Young's modulus 18% low and 21% (29 cases); index 1% high and 3% (34 cases); dielectric constant κ 3% low and 37% (76 cases); Tauc gap 13% low and 23% (31 cases, and 1 with no value). Over amorphous materials of all sorts, they were 1% high and 2% for 50 bond lengths, and 1% high and 13% for 53 coordination numbers. No formation energy or thermal conductivity was compared.", "properties": {"density": {"bar": "met", "least_change_taken_as_resolved": "12%"}, "Young's modulus": {"bar": "missed, with an error in a change of 21% (23% among films), against a bar of 11% and 64% for predicting no change", "least_change_taken_as_resolved": "26%"}, "refractive index": {"bar": "missed, with an error in a change of 4.1% among films, against a bar of 3.5% and 19% for predicting no change", "least_change_taken_as_resolved": "7%"}, "dielectric constant κ": {"bar": "missed, with an error in a change of 37% (45% among films), against a bar of 15% and 90% for predicting no change", "least_change_taken_as_resolved": "45%"}, "Tauc gap": {"bar": "missed, with an error in a change of 23%, against a bar of 9% and 39% for predicting no change", "least_change_taken_as_resolved": "26%"}, "mean bond length": {"bar": "missed, with an error in a change of 2.7% among films, against a bar of 2% and 22% for predicting no change", "least_change_taken_as_resolved": "4%"}, "mean coordination number": {"bar": "missed, with an error in a change of 13% (15% among films), against a bar of 10% and 69% for predicting no change", "least_change_taken_as_resolved": "17%"}}}, "atoms_in_the_cell": {"Ca": 2, "K": 5, "O": 61, "Si": 20, "Y": 11}, "density_g_per_cm3": 3.253, "youngs_modulus_gpa": 76.25, "mean_coordination": 5.237, "mean_bond_length_angstrom": 2.164, "formation_energy_ev_per_atom": -3.233, "static_dielectric_constant": 9.545, "refractive_index": 1.65, "tauc_gap_ev": 6.573, "bulk_modulus_gpa": 65.872, "shear_modulus_gpa": 29.168, "electronic_dielectric_constant": 2.679, "hse06_gap_between_levels_at_gamma_ev": 5.662, "failures": [], "structure_from_the_learned_potential": {"cubic_cell_side_angstrom": 11.274, "positions_angstrom": {"Ca": [[6.178, 2.022, 5.573], [0.457, 4.784, 7.343]], "K": [[1.88, 7.133, 9.691], [11.18, 9.07, 2.797], [0.224, 1.176, 7.213], [2.965, 9.502, 5.542], [5.761, 5.621, 4.766]], "O": [[5.164, 6.464, 1.877], [4.145, 2.888, 4.679], [1.341, 0.616, 9.508], [8.926, 0.894, 0.922], [4.679, 0.537, 3.061], [7.099, 4.836, 1.246], [4.854, 4.782, 7.524], [3.119, 9.978, 8.512], [5.161, 8.92, 7.303], [1.075, 5.053, 0.194], [5.151, 8.971, 10.021], [8.586, 7.699, 0.627], [7.872, 6.687, 3.467], [2.432, 4.71, 2.572], [9.875, 10.929, 8.894], [0.734, 9.398, 8.969], [10.013, 2.537, 5.188], [2.31, 10.007, 11.062], [9.715, 4.19, 0.526], [2.605, 3.213, 6.83], [3.388, 7.375, 3.689], [8.795, 9.139, 4.021], [9.382, 7.136, 5.609], [5.828, 6.282, 10.702], [4.413, 8.868, 1.668], [10.318, 9.228, 6.936], [9.85, 4.133, 3.141], [4.583, 4.137, 0.547], [6.295, 2.088, 7.901], [0.508, 2.226, 3.374], [10.994, 11.271, 4.73], [9.307, 2.099, 9.653], [7.174, 0.526, 4.131], [2.589, 5.755, 6.5], [0.629, 7.893, 5.173], [7.596, 10.0, 7.067], [8.475, 1.362, 6.673], [0.531, 2.592, 11.161], [6.69, 10.788, 1.649], [9.625, 8.395, 9.516], [1.667, 11.074, 2.97], [4.21, 1.17, 6.656], [10.731, 4.352, 9.492], [2.044, 1.17, 5.214], [0.484, 4.401, 5.025], [6.859, 8.014, 5.471], [2.631, 6.923, 1.148], [7.557, 3.711, 5.674], [7.166, 7.413, 8.01], [3.156, 1.7, 0.98], [10.421, 9.811, 0.34], [0.323, 6.351, 2.395], [3.918, 1.984, 9.222], [6.91, 1.059, 10.681], [6.396, 2.167, 2.132], [5.435, 11.144, 8.604], [7.901, 9.923, 10.851], [2.487, 4.638, 8.912], [11.206, 6.832, 7.532], [9.559, 3.669, 7.45], [7.946, 4.26, 9.574]], "Si": [[9.314, 3.604, 9.063], [10.871, 3.411, 4.098], [5.644, 5.34, 0.749], [6.772, 8.592, 7.0], [3.835, 7.436, 2.164], [7.639, 0.052, 0.427], [8.804, 2.9, 6.185], [3.258, 4.65, 7.479], [10.436, 9.44, 8.559], [1.914, 10.39, 9.571], [1.591, 5.717, 1.622], [11.12, 4.031, 11.074], [8.248, 7.745, 4.593], [10.753, 7.716, 6.296], [4.708, 9.681, 8.68], [4.894, 1.375, 8.174], [6.268, 0.671, 2.804], [0.926, 0.777, 4.01], [3.207, 2.154, 5.766], [9.266, 8.881, 11.035]], "Y": [[6.446, 5.588, 8.712], [9.199, 5.812, 2.044], [6.24, 8.331, 0.427], [7.832, 2.918, 0.431], [4.116, 2.864, 2.409], [3.243, 10.877, 1.547], [2.732, 2.996, 10.555], [10.759, 0.63, 10.807], [7.736, 0.48, 8.581], [8.907, 10.867, 5.243], [1.734, 6.117, 4.52]]}}, "structure_relaxed_by_dft": {"cubic_cell_side_angstrom": 11.253, "positions_angstrom": {"Ca": [[6.171, 2.05, 5.589], [0.455, 4.77, 7.343]], "K": [[1.872, 7.123, 9.688], [11.165, 9.059, 2.781], [0.211, 1.176, 7.182], [3.007, 9.507, 5.484], [5.725, 5.647, 4.772]], "O": [[5.157, 6.454, 1.834], [4.139, 2.909, 4.681], [1.311, 0.624, 9.429], [8.935, 0.849, 0.961], [4.648, 0.525, 3.081], [7.087, 4.809, 1.247], [4.844, 4.719, 7.475], [3.113, 9.988, 8.471], [5.147, 8.922, 7.274], [1.111, 5.026, 0.199], [5.13, 8.954, 9.995], [8.571, 7.659, 0.613], [7.808, 6.716, 3.411], [2.446, 4.707, 2.587], [9.85, 10.897, 8.879], [0.731, 9.368, 8.912], [9.974, 2.527, 5.186], [2.271, 10.022, 11.021], [9.723, 4.179, 0.549], [2.559, 3.21, 6.813], [3.402, 7.359, 3.688], [8.79, 9.16, 3.983], [9.331, 7.135, 5.551], [5.851, 6.237, 10.636], [4.413, 8.859, 1.655], [10.278, 9.211, 6.894], [9.758, 4.114, 3.153], [4.569, 4.125, 0.54], [6.296, 2.115, 7.928], [0.498, 2.252, 3.378], [10.981, 0.007, 4.718], [9.318, 2.075, 9.684], [7.133, 0.51, 4.172], [2.592, 5.753, 6.486], [0.614, 7.882, 5.138], [7.59, 9.975, 7.088], [8.443, 1.363, 6.682], [0.557, 2.562, 11.177], [6.672, 10.751, 1.674], [9.598, 8.356, 9.475], [1.644, 11.087, 2.91], [4.21, 1.194, 6.658], [10.748, 4.32, 9.499], [2.057, 1.159, 5.183], [0.444, 4.42, 5.018], [6.824, 8.061, 5.416], [2.619, 6.921, 1.158], [7.542, 3.75, 5.742], [7.13, 7.351, 7.93], [3.171, 1.705, 0.983], [10.425, 9.755, 0.323], [0.306, 6.319, 2.385], [3.9, 1.996, 9.218], [6.913, 1.052, 10.698], [6.396, 2.145, 2.16], [5.43, 11.14, 8.604], [7.89, 9.888, 10.842], [2.493, 4.643, 8.903], [11.146, 6.806, 7.489], [9.58, 3.626, 7.471], [7.955, 4.233, 9.591]], "Si": [[9.325, 3.575, 9.083], [10.815, 3.419, 4.096], [5.646, 5.32, 0.719], [6.752, 8.578, 6.968], [3.838, 7.428, 2.157], [7.635, 0.029, 0.459], [8.79, 2.902, 6.209], [3.245, 4.635, 7.461], [10.406, 9.41, 8.519], [1.894, 10.383, 9.513], [1.596, 5.702, 1.629], [11.128, 4.003, 11.083], [8.206, 7.77, 4.536], [10.705, 7.7, 6.251], [4.697, 9.678, 8.654], [4.892, 1.395, 8.181], [6.242, 0.648, 2.833], [0.924, 0.79, 3.987], [3.199, 2.157, 5.759], [9.254, 8.841, 11.001]], "Y": [[6.471, 5.503, 8.634], [9.171, 5.813, 2.038], [6.228, 8.296, 0.41], [7.85, 2.89, 0.48], [4.119, 2.864, 2.421], [3.246, 10.866, 1.515], [2.751, 3.033, 10.564], [10.767, 0.608, 10.796], [7.728, 0.469, 8.594], [8.899, 10.859, 5.248], [1.73, 6.114, 4.522]]}}, "run_times": ["melt and quench on the learned potential PET-MAD-S 1.6, 6 runs (98 to 101 atoms): 3,603 to 6,232 s each on 4 vCPUs (AMD EPYC, Intel Xeon).", "r²SCAN+rVV10 relaxation in VASP, 6 runs (98 to 101 atoms): 433 to 693 s each on 16 vCPUs (AMD EPYC, Intel Xeon).", "r²SCAN response to a field in VASP, 4 runs (99 to 101 atoms): 733 to 1,878 s each on 16 vCPUs (AMD EPYC, Intel Xeon).", "r²SCAN+rVV10 force constants in VASP, 4 runs (99 to 101 atoms): 559 to 700 s each on 16 vCPUs (AMD EPYC, Intel Xeon).", "r²SCAN+rVV10 elastic constants in VASP, 6 runs (98 to 101 atoms): 699 to 1,719 s each on 16 vCPUs (AMD EPYC, Intel Xeon).", "HSE06 levels in VASP, 4 runs (99 to 101 atoms): 200 to 294 s each on 16 vCPUs (AMD EPYC, Intel Xeon).", "r²SCAN optical spectrum in VASP, 4 runs (99 to 101 atoms): 597 to 815 s each on 16 vCPUs (AMD EPYC)."]}